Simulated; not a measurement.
{"formula": "Nb2Co2AlSb", "space_group": "I-42d", "property": "elastic stiffness", "method": {"name": "r²SCAN, from the stresses under strains of about 1% with the atoms relaxed, at 0 K", "program": "dft", "known_error": "In our tests of r²SCAN on semiconductors and insulators without moments, the bulk modulus was typically 6% from the measured one (167 crystals), and the shear modulus 4%, mostly too high (57)."}, "notes": ["The constants are the independent ones, in Voigt's notation, with x along a and y in the plane of a and b.", "The first three moduli are a polycrystal's, as Hill's means of Reuss's and Voigt's bounds, and they give the sound speeds and the Debye temperature. The hydrostatic bulk modulus is a single crystal's, in the limit of zero pressure. The minimum conductivity is Cahill's estimate of what vibrations alone would carry in the same solid fully disordered, at high temperature, and isn't the crystal's.", "An elastically stable crystal can still have unstable vibrations.", "The values leave out spin–orbit coupling.", "The remaining notes are on the crystal's structure and ground state.", "r²SCAN puts the magnetic metals Cr, Fe and Co too low in energy beside many of their compounds, so one that has been made can seem unstable, most of all where that element is among its competing phases.", "In an intermetallic compound, boride, carbide or silicide of a transition metal, the gap in r²SCAN can be too wide as well as too narrow."], "values": {"bulk_modulus_GPa": 173, "shear_modulus_GPa": 95.3, "young_modulus_GPa": 242, "poisson_ratio": 0.27, "elastically_stable": true, "elastic_constants_GPa": {"C11": 325, "C12": 98.8, "C13": 97.1, "C33": 318, "C44": 84.9, "C66": 86.2}, "density_g_per_cm3": 7.59, "hydrostatic_bulk_modulus_GPa": 173, "bulk_modulus_bounds_GPa": [173, 173], "shear_modulus_bounds_GPa": [94.4, 96.2], "universal_anisotropy_index": 0.09, "bulk_over_shear_modulus": 1.81, "young_moduli_along_x_y_z_GPa": [279, 279, 273], "linear_compressibilities_along_x_y_z_per_TPa": [1.9, 1.9, 1.98], "longitudinal_sound_speed_km_per_s": 6.28, "transverse_sound_speed_km_per_s": 3.54, "mean_sound_speed_km_per_s": 3.94, "debye_temperature_K": 461, "minimum_lattice_thermal_conductivity_W_per_m_K": 1.1}, "structure": {"cell": {"a": 5.827, "c": 11.654}, "sites": [["Nb", "8c", 0, 0, 0.2434], ["Co", "8d", 0.2448, 0.25, 0.125], ["Al", "4a", 0, 0, 0], ["Sb", "4b", 0, 0, 0.5]], "relaxed_in": "r²SCAN", "starting_structure": "a calculated one from the Open Quantum Materials Database"}, "ground_state": {"method": "r²SCAN", "program": "dft", "energy_above_hull_meV_per_atom": 40, "magnetic_order": "none"}, "run_times": {"this_property": ["r²SCAN relaxation in a fixed cell for the elastic constants, 4 runs (12 atoms, 245 k-points, 4 steps): 25 to 46 s each on 16 vCPUs (AMD EPYC), summing to 2.5 min."]}}